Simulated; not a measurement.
{"formula": "Os2Si3", "space_group": "Pbcn", "property": "relaxed structure and ground state", "method": {"name": "r²SCAN+D3", "program": "dft", "in_general": "The crystal is relaxed with density functional theory in a plane-wave PAW code, using r²SCAN+D3, with spin. That is r²SCAN, a meta-GGA functional, with the D3(BJ) correction for dispersion forces. DFT starts from a learned potential's guess (PET-MAD or PET-OMat) where that lies near the starting structure, and from the starting structure too where the guess goes far. A few collinear magnetic orders are tried wherever a moment survives, and the relaxation keeps the starting symmetry unless such an order lowers it. All this is at 0 K, for perfectly ordered crystals, without zero-point energy, spin–orbit coupling or a Hubbard U. D3 adds an attraction between pairs of atoms, whose strength goes by their elements and their numbers of neighbours. It is used with Becke–Johnson damping and without its three-body term. D4 has one, but its pair terms differ too, since they depend on charges and have other fitted numbers. In the binding between layers, chains or molecules, that difference outweighed the triples in about half of 38 crystals that we compared. For some elements the pairs' strength can change abruptly with the number of neighbours, which put steps of up to 75 meV per atom in the energies of their measured crystals as we scaled the cells. Such steps turned up with Cr, Mn, Fe, Co, Ni, Ge, Mo, Tc, Ru, Pd, In, Sn, W, Re, Tl and Pb, though seldom with some of them."}, "values": {"volume_Å3_per_atom": 13.85, "density_g_per_cm3": 11.14, "formation_energy_eV_per_atom": -0.485, "band_gap_eV": 0.95, "least_direct_gap_eV": 0.95, "magnetic_order": "none"}, "structure": {"cell": {"a": 11.139, "b": 8.934, "c": 5.569}, "sites": [["Os", "4c", 0, 0.0378, 0.25], ["Os", "4c", 0, 0.5768, 0.25], ["Os", "8d", 0.2451, 0.1871, 0.2373], ["Si", "8d", 0.074, 0.205, 0.9427], ["Si", "8d", 0.1323, 0.3963, 0.3961], ["Si", "8d", 0.1805, 0.0635, 0.5893]], "relaxed_in": "r²SCAN+D3", "starting_structure": "a calculated one from the Materials Project", "before_relaxation": {"space_group": "Pbcn", "cell": {"a": 11.195, "b": 8.966, "c": 5.598}, "sites": [["Os", "4c", 0, 0.0371, 0.25], ["Os", "4c", 0, 0.577, 0.25], ["Os", "8d", 0.2448, 0.1872, 0.2374], ["Si", "8d", 0.0745, 0.2043, 0.9418], ["Si", "8d", 0.1312, 0.3951, 0.397], ["Si", "8d", 0.1809, 0.0633, 0.5894]]}}, "notes_on_the_results": {"notes": ["Relaxed Os₂Si₃: space group Pbcn, 40 atoms in the primitive cell, 13.85 Å³ per atom, 11.14 g/cm³", "Neighbours: Os1 has 8 Si at 2.38 to 2.77 Å and 4 Os (2 at 2.87 and 2 at 3.04 Å). Os2 has 6 Si (2 at 2.33, 2 at 2.37 and 2 at 2.47 Å) and 4 Os (2 at 3.01 and 2 at 3.10 Å). Os3 has 8 Si (7 at 2.36 to 2.52 and 1 at 3.06 Å) and 4 Os (2 at 3.00, 1 at 3.01 and 1 at 3.04 Å). Si1 has 5 Os at 2.37 to 2.56 Å and 3 Si (1 at 2.62, 1 at 2.71 and 1 at 2.80 Å). Si2 has 5 Os (4 at 2.33 to 2.47 and 1 at 3.06 Å) and 3 Si (1 at 2.72, 1 at 2.78 and 1 at 3.00 Å). Si3 has 5 Os at 2.36 to 2.77 Å and 4 Si at 2.62 to 2.80 Å.", "Formation energy: −0.485 eV per atom, from hcp Os (space group P6_3/mmc) and Si (space group Fd-3m).", "Magnetism: no moments survive from a start with parallel spins.", "Band gap (r²SCAN+D3): 0.95 eV, direct, at Γ."]}, "run_times": {"this_calculation": ["The learned potential PET-MAD, first guess at the structure, which DFT may not use (40 atoms): 28 s on 4 vCPUs (AMD EPYC).", "r²SCAN+D3 single point (40 atoms, 16 k-points, spin-polarised): 2.0 min on 4 vCPUs (Intel Xeon).", "r²SCAN+D3 single point, 2 runs (40 atoms): 14 s (90 k-points) and 49 s (96 k-points) on 16 vCPUs (AMD EPYC).", "r²SCAN+D3 relaxation, 2 runs (40 atoms): 12 s (16 k-points, 5 steps) and 14 s (32 k-points, 4 steps) on 16 vCPUs (AMD EPYC).", "r²SCAN+D3 single point with band energies, 3 runs (40 atoms, 54 k-points): from 15 s (bands at 6 k-points) to 28 s (bands at 69 k-points) on 16 vCPUs (AMD EPYC), summing to 64 s.", "s-dftd3, D3 dispersion energies at several volumes (40 atoms): 2 s on 4 vCPUs (AMD EPYC).", "Together these used 51 vCPU-minutes."]}}